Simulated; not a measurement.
{"subject": "a clean grain boundary", "material": "Ta (bcc)", "boundary": "Σ5 (310)[001] symmetric tilt boundary", "method": "Plane-wave PAW DFT in our DFT code, at 0 K, without vibrations or spin–orbit coupling. The cell is a periodic bicrystal of 76 atoms, with two equivalent boundaries about 14 Å apart. r²SCAN relaxed its atoms (to 0.01 eV/Å, from a shaken start in place of the program's test for saddles) and its third vector, with the other two held at r²SCAN's bulk lattice. The boundary's energy is the bicrystal's excess over the perfect crystal, on the same k-points in the plane. The work of separation is the energy to part one boundary into two faces in the same repeat, so it has no plastic work and no larger reconstruction. The faces are as the cut leaves them, and may keep part of the boundary. r²SCAN relaxed the faces on a coarser mesh, and their energy is on the bicrystal's. The values in PBEsol and RPBE are single points on r²SCAN's structures, scaled evenly to each method's own bulk volume. The bicrystal's mesh has 64 k-points, a Gaussian smearing of 0.15 eV is extrapolated to none, and the smooth cutoff's middle is 450 eV in r²SCAN, 450 eV in PBEsol and 450 eV in RPBE. The search for lower electronic states was on for these energies.", "search": "Potentials only proposed the structures. 6,943 trials, many with annealing, varied the grains' slide and the boundary's number of atoms, in repeats of up to 5 coincidence cells. Most ran on the learned potential NEP89, and the learned potential PET-MAD ranked the best. The first two searches, which were independent, ended on the same energy. r²SCAN relaxed 9 candidates, and this is the lowest that ended soundly, or the simplest within 0.003 J/m² plus 0.7% of it. The cut is the weakest that the potential found among 61 flat and wavy ones, with the two weakest compared in r²SCAN.", "lab_check": "This sort missed its lab check, of clean boundaries in metals. The median of three of our higher-energy boundaries stood for a polycrystal. The energies were measured hot, and ours are at 0 K. Works of separation are unchecked.", "our_tests": "These are of samples from all our crystals. Of 62 boundaries searched again, about three times as long and from other seeds, 4 fell by 3 to 5% in energy and no other by over 1%. In 30, grains 1.7 times as thick changed the energy by 1.3% on average (at most 6.5%), and the excess volume by 0.03 Å (10% of its mean). Relaxing 13 again, with no symmetry and the program's own tolerances and test for saddles, left 12 within 0.5%, while one grain of the other transformed. On six, VASP's r²SCAN was within 3% of our DFT code's in the work of separation, and in the energy within 4%, or 0.003 J/m² for a twin of 0.02.", "doubts": ["Some of these results are doubtful; see the notes after them."], "geometry": {"relation": "The upper grain is the lower one turned by 180° about the boundary's normal.", "disorientation_deg": 36.9, "lower_grain's_directions": {"x": "[001]", "y": "[1-30]"}, "r²SCAN_lattice_constants_A": [3.305, 3.305, 3.305], "in_series": ["symmetric tilt about [001], at 36.9° (the tilt angle, which is 0° on (100))", "the misorientation of the (310) twin, on other planes through [001], at 0.0° (the plane's inclination to (310))"]}, "boundary_energy_J_m2": {"r²SCAN": 1.425, "PBEsol": 1.496, "RPBE": 1.316}, "work_of_separation_J_m2": {"r²SCAN": 4.27, "PBEsol": 4.36, "RPBE": 3.64}, "agreement": "The methods agree on the sign of the boundary's energy, and span 13% of r²SCAN's value. The methods agree on the sign of the work of separation, and span 17% of r²SCAN's value.", "r²SCAN_form": {"about": "A bond joins atoms within 3.99 Å. An atom is disturbed if its nearest shells, of twelve or more atoms, lie, as a root mean square, over a tenth of the shortest bond from their places in either grain. A hole's radius is the distance from its middle to the nearest nucleus. Counts are for one boundary.", "excess_volume_A3_per_A2": 0.3, "repeat_in_coincidence_cells": 3, "repeat's_area_A2": 51.8, "the_boundary's_plane_is": "a glide plane", "disturbed_atoms_per_nm2": 42.5, "net_bonds_missing_per_nm2": 11.6, "bonds_cut_in_separation_per_nm2": 54.0, "shortest_distances_A": {"bicrystal": {"Ta–Ta": 2.64}, "bulk": {"Ta–Ta": 2.86}}, "roomiest_hole's_radius_A": {"bicrystal": 2.14, "bulk": 1.85}}, "r²SCAN_sites": {"about": "The 12 most disturbed of the boundary's unlike sites, and then the bulk's.", "columns": ["element", "height_over_the_boundary_A", "in_each_repeat", "bonds", "shortest_bond_A", "mean_bond_A", "voronoi_volume_A3", "bader_charge_e"], "rows": [["Ta", 0.76, 2, 12, 2.64, 2.96, 18.0, -0.13], ["Ta", 2.0, 2, 15, 2.67, 3.16, 19.2, 0.11], ["Ta", 0.0, 2, 12, 2.74, 2.9, 16.9, -0.19], ["Ta", 1.03, 2, 13, 2.67, 3.08, 19.2, -0.01], ["Ta", 0.76, 2, 14, 2.83, 3.12, 19.6, 0.1], ["Ta", 2.05, 2, 13, 2.78, 3.03, 18.7, 0.05], ["Ta", 2.74, 2, 16, 2.85, 3.21, 20.4, 0.32], ["Ta", 1.95, 2, 14, 2.83, 3.13, 19.5, 0.04], ["Ta", 3.31, 2, 13, 2.64, 3.02, 18.0, -0.17], ["Ta", 4.28, 2, 13, 2.67, 3.02, 17.7, -0.18], ["Ta", 3.18, 2, 13, 2.67, 3.03, 17.9, -0.14], ["Ta", 4.13, 2, 14, 2.83, 3.08, 18.7, 0.06], ["Ta", "bulk", null, 14, 2.86, 3.05, 18.0, 0.0]]}, "r²SCAN_other_forms": [{"repeat_in_coincidence_cells": 4, "boundary_energy_J_m2": 1.437, "excess_volume_A3_per_A2": 0.28}, {"repeat_in_coincidence_cells": 5, "boundary_energy_J_m2": 1.526, "excess_volume_A3_per_A2": 0.24}], "r²SCAN_structure": {"about": "The relaxed bicrystal, in Cartesian Å. One boundary lies at z = 13.54, and the other at about 0.", "cell": [[8.262, 5.225, 0.0], [-1.652, 5.225, 0.0], [0.0, 0.0, 27.086]], "atoms": ["Ta 3.70 8.57 0.00", "Ta 7.23 5.45 0.76", "Ta 2.65 3.88 0.76", "Ta 0.13 5.20 1.03", "Ta 0.39 2.35 1.95", "Ta 2.46 6.86 2.00", "Ta 5.47 7.64 2.05", "Ta 5.13 4.55 2.74", "Ta -1.28 4.46 3.18", "Ta 2.11 4.33 3.31", "Ta 6.99 6.52 4.10", "Ta 0.41 6.52 4.13", "Ta 3.80 6.54 4.28", "Ta 5.37 8.66 5.14", "Ta 3.78 3.35 5.23", "Ta 0.39 3.35 5.24", "Ta 0.41 0.26 6.24", "Ta 5.38 5.50 6.24", "Ta 2.04 5.46 6.27", "Ta 3.75 7.61 7.27", "Ta 2.05 2.34 7.30", "Ta 7.03 7.57 7.31", "Ta 7.05 4.49 8.30", "Ta 3.66 4.49 8.32", "Ta 0.42 4.40 8.40", "Ta 1.98 6.52 9.26", "Ta 5.37 6.55 9.42", "Ta 0.45 1.32 9.44", "Ta 5.33 3.51 10.24", "Ta 7.06 8.61 10.37", "Ta 2.31 3.29 10.80", "Ta 0.31 5.42 11.49", "Ta 3.32 6.20 11.55", "Ta 7.05 5.49 11.59", "Ta 5.65 7.87 12.51", "Ta 4.78 3.96 12.78", "Ta 0.21 2.39 12.79", "Ta 2.09 4.49 13.54", "Ta 2.91 1.88 13.55", "Ta -0.62 5.00 14.30", "Ta 3.96 6.58 14.31", "Ta 6.48 5.25 14.58", "Ta 6.22 8.10 15.50", "Ta 4.15 3.59 15.54", "Ta 1.14 2.81 15.59", "Ta 1.48 5.91 16.29", "Ta 7.89 5.99 16.72", "Ta 4.50 6.12 16.85", "Ta -0.38 3.93 17.65", "Ta 6.20 3.93 17.67", "Ta 2.81 3.91 17.83", "Ta 1.24 1.79 18.68", "Ta 2.83 7.10 18.77", "Ta 6.22 7.10 18.78", "Ta 6.20 10.19 19.78", "Ta 1.22 4.95 19.79", "Ta 4.57 4.99 19.81", "Ta 2.86 2.84 20.82", "Ta 4.56 8.11 20.84", "Ta -0.42 2.88 20.85", "Ta -0.44 5.96 21.85", "Ta 2.95 5.96 21.86", "Ta 6.19 6.05 21.95", "Ta 4.62 3.93 22.80", "Ta 1.24 3.90 22.96", "Ta 6.16 9.13 22.98", "Ta 1.28 6.94 23.78", "Ta -0.46 1.84 23.91", "Ta 4.30 7.16 24.34", "Ta 6.30 5.03 25.04", "Ta 3.29 4.25 25.09", "Ta -0.44 4.96 25.13", "Ta 0.96 2.58 26.05", "Ta 1.83 6.49 26.32", "Ta 6.40 8.06 26.33", "Ta 4.52 5.96 27.08"]}, "notes_on_the_results": {"doubts": ["The grains are distorted even in their middles (an atom's neighbours lie up to 0.15 Å from their places), so the two boundaries interact. ", "Its other forms may differ from it only in their grains' thickness.", "In r²SCAN the cleaved cell is spin-polarised."]}, "run_times": ["search for the boundary's low forms, on the learned potential NEP89 (in LAMMPS) and the learned potential PET-MAD, 2 runs: 844 to 1,013 s each on 16 vCPUs (AMD EPYC).", "r²SCAN relaxation of the bulk, in our DFT code (1 atoms): 16 s on 16 vCPUs (AMD EPYC).", "r²SCAN relaxation of one form of the boundary, with single points of it and of the perfect crystal, in our DFT code, 5 runs (48 to 126 atoms): 205 to 917 s each on 16 vCPUs (AMD EPYC).", "r²SCAN relaxation of one form of the boundary, with single points of it and of the perfect crystal, in our DFT code, 4 runs (24 to 26 atoms): 168 to 192 s each on 8 vCPUs (AMD EPYC).", "search for the boundary's lowest vacancy and self-interstitial, on the search's potentials (152 atoms): 113 s on 16 vCPUs (AMD EPYC).", "r²SCAN relaxation of the boundary's supercell, in our DFT code, 2 runs (152 atoms): 152 to 502 s each on 16 vCPUs (AMD EPYC).", "search for the weakest cut, on the learned potential PET-MAD (76 atoms): 41 s on 16 vCPUs (Intel Xeon).", "r²SCAN relaxation and single point of the cleaved cell, in our DFT code, 2 runs (76 atoms): 3,150 to 3,993 s each on 16 vCPUs (AMD EPYC).", "r²SCAN single points of the bicrystal and the perfect crystal, in our DFT code (76 atoms): 712 s on 16 vCPUs (AMD EPYC).", "PBEsol relaxation of the bulk, in our DFT code (1 atoms): 15 s on 16 vCPUs (AMD EPYC).", "PBEsol single points of the bicrystal and the perfect crystal, in our DFT code (76 atoms): 351 s on 16 vCPUs (AMD EPYC).", "PBEsol single point of the cleaved cell, in our DFT code (76 atoms): 663 s on 16 vCPUs (AMD EPYC).", "RPBE relaxation of the bulk, in our DFT code (1 atoms): 19 s on 16 vCPUs (AMD EPYC).", "RPBE single points of the bicrystal and the perfect crystal, in our DFT code (76 atoms): 399 s on 16 vCPUs (AMD EPYC).", "RPBE single point of the cleaved cell, in our DFT code (76 atoms): 921 s on 16 vCPUs (AMD EPYC).", "r²SCAN single points of the bicrystal and the perfect crystal, in our DFT code, 2 runs (100 to 126 atoms): 475 to 1,742 s each on 32 vCPUs (AMD EPYC)."]}